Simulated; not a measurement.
{"material": "amorphous SiO₂/largely crystalline HfO₂ with an oxide layer of 75% Mo and 25% V", "family": "dipole layers between amorphous silica and largely crystalline hafnia", "design": {"dopant": "V", "codopant": "Mo", "share": 75}, "added_cations_1e14_per_cm2": {"Mo": 5.44, "V": 1.81}, "method": "Learned potentials made this structure. NEP89 quenched the two films, and PET-MAD relaxed them, and then, with every mass set to 25 u, melted the middle of the stack at 5000 K, held it at 3200 K for 4.5 ps, cooled it to 1400 K in 9 ps and then to 100 K, and relaxed it. r²SCAN at 500 eV (PAW, Γ point, dipole correction) then relaxed it for up to 12 steps, towards 0.12 eV/Å. Atoms tagged 0 stayed where the potentials put them, and those tagged 2 moved as one body. The undoped stacks' and crystalline oxides' values were calculated beforehand in the DFT code, with the same PAW files. A threshold shift is the vacuum step of a blank, which is the same stack with a layer of HfO₂, less this stack's.", "check_against_measurements": "This method missed its check: for six elements, differences between mean shifts were 0.32 V off, where 0.25 was allowed and predicting no change gives 0.44. That supports a large change's direction, and not its size. The other quantities are unchecked. No measured shift was compared for Mo. No measured shift was compared for V.", "limits": "There is no silicon channel, gate metal or fixed charge, and the layer was put at the interface by hand. The potentials have no explicit long-range electrostatics. PET-MAD's energies favour large dipoles more than r²SCAN's do, so it probably exaggerates differences between layers. The slab's free faces can set its gap. The melt's height is fixed by an assumed volume for each oxide, which the added thickness mostly repeats.", "note": "This is one small glass. Its step scatters from glass to glass by 0.6 to 1.2 V, depending on the layer, so only the mean of many is a prediction. A state's shares are as the DFT code divides it among the atoms, and another division would give other shares.", "zero_of_the_shifts": "The blank only adds HfO₂ to HfO₂, which should shift nothing, yet its vacuum step lies 0.26 ± 0.05 V from that of the stack with no layer, for an unknown cause. So the zero of these shifts is unsure by about that much, and those from the blank were mostly more negative than the measured ones. This layer's mean shift is negative from the blank and positive from the stack with no layer, so the calculation doesn't show which way it moves a threshold.", "threshold_shift_of_all_cells_V": {"mean": -0.216, "standard_error": 0.086, "cells": 121, "mean_from_the_stack_with_no_layer": 0.033}, "r2SCAN": {"vacuum_step_hafnia_less_silica_eV": -2.079, "slab_gap_eV": 2.171, "highest_filled_state_shares": {"Si": 0.0, "O": 0.97, "Hf": 0.0, "Mo": 0.02, "V": 0.0}, "lowest_empty_state_shares": {"Si": 0.0, "O": 0.36, "Hf": 0.05, "Mo": 0.59, "V": 0.0}, "threshold_shift_V": -0.225, "largest_force_left_eV_per_angstrom": 0.115, "dopants": {"Mo": {"effective_coordination_number": 4.33, "oxygen_bond_angstrom": 1.804, "share_of_its_oxygens_on_Si": 0.15, "share_of_its_oxygens_on_Hf": 0.42}, "V": {"effective_coordination_number": 3.77, "oxygen_bond_angstrom": 1.702, "share_of_its_oxygens_on_Si": 0.25, "share_of_its_oxygens_on_Hf": 0.38}}, "Si_O_Si_bridges": 45, "oxygens_on_one_Si": 6, "O_O_bonds": 0}, "structure_from_the_learned_potentials": {"cell_angstrom": [10.5, 10.5, 31.0], "elements": "Si O Si Si Si O O Si O O Si O O O O O Si O Si O O O O Si O Si Si O O O O Si O O O Si Si Si O O O Si Si Si Si O Si O O O O O O Si O O Si O O O O O O O O O Si O O Si O O Hf Hf O O O O Hf O Hf O O O O O O O Hf O O O O Hf Hf O O O Hf Hf O O Hf Hf O O O Hf O O O O O O O Hf Hf O Hf O O O O O O O O Hf O Hf O Hf Hf O O Hf O Hf O Hf O Hf Hf O O O Mo Mo Mo O O O Mo O O O O V Mo V O O O O O O O O O O Mo O O O O", "tags": "0001010000011000011101010110001101000011101101101010110000110100111010112122212111221112112122221221222122112211222122111122111212112112212211111111111111111111111111111111111", "positions_angstrom": [[4.517, 4.554, 6.357], [3.075, 4.313, 7.05], [4.161, 9.939, 6.374], [7.86, 6.877, 12.164], [8.043, 7.101, 6.44], [4.611, 0.672, 10.243], [4.951, 3.144, 5.701], [3.866, 0.668, 8.855], [1.1, 3.578, 8.717], [8.564, 9.489, 8.806], [5.426, 1.963, 6.718], [9.981, 9.836, 11.181], [4.026, 9.18, 18.146], [9.339, 2.092, 8.445], [1.422, 2.11, 6.61], [8.844, 5.83, 5.843], [1.598, 0.598, 7.191], [7.818, 7.191, 16.607], [4.833, 0.762, 11.808], [8.007, 7.947, 10.922], [9.036, 8.365, 6.502], [3.926, 4.987, 11.69], [6.899, 2.22, 7.283], [1.645, 7.525, 13.747], [2.257, 0.732, 8.669], [5.016, 6.143, 11.271], [9.15, 8.807, 10.155], [7.51, 6.721, 7.937], [4.508, 1.939, 8.072], [8.569, 0.456, 6.549], [2.287, 9.276, 11.138], [0.743, 8.759, 11.208], [5.689, 4.797, 7.464], [4.125, 7.476, 11.429], [2.621, 10.382, 6.155], [6.006, 6.187, 8.236], [9.541, 4.578, 6.559], [8.461, 1.982, 7.064], [6.371, 6.201, 12.16], [5.584, 5.992, 9.768], [0.064, 7.93, 9.936], [9.264, 9.726, 7.338], [3.464, 2.443, 13.672], [3.527, 8.787, 12.127], [1.624, 3.633, 7.164], [4.788, 9.753, 12.352], [10.123, 4.567, 11.879], [5.227, 0.574, 5.903], [9.031, 5.762, 11.996], [0.638, 4.596, 6.3], [2.406, 3.582, 13.364], [5.017, 7.252, 7.515], [1.161, 5.042, 11.596], [6.342, 2.339, 13.678], [9.304, 4.631, 8.192], [4.519, 5.859, 5.366], [5.155, 7.275, 5.889], [0.322, 10.137, 7.383], [0.626, 7.819, 12.529], [6.185, 1.502, 12.28], [6.736, 7.377, 5.505], [2.628, 6.901, 17.385], [4.384, 8.617, 5.468], [4.37, 9.854, 8.014], [2.842, 8.619, 13.593], [9.716, 3.604, 10.638], [2.502, 4.943, 12.51], [8.979, 3.137, 6.042], [7.974, 7.681, 13.568], [10.008, 3.449, 9.077], [3.517, 1.51, 12.366], [2.409, 6.12, 13.604], [3.692, 2.884, 24.114], [5.493, 6.394, 21.458], [8.935, 1.473, 23.628], [3.694, 1.512, 25.588], [1.944, 4.002, 23.811], [3.228, 3.737, 18.162], [0.193, 2.887, 24.109], [7.136, 2.569, 21.882], [5.438, 1.254, 21.517], [8.721, 2.664, 15.939], [5.44, 1.473, 23.628], [3.69, 6.772, 25.559], [3.692, 5.345, 21.738], [0.043, 6.157, 17.278], [7.157, 0.064, 21.685], [1.947, 9.258, 23.8], [6.985, 3.721, 19.949], [0.201, 5.164, 21.976], [7.192, 4.332, 25.632], [0.207, 0.147, 21.739], [3.689, 4.33, 25.634], [0.195, 8.142, 24.08], [5.44, 5.48, 25.198], [8.94, 3.999, 23.817], [9.697, 5.4, 19.88], [3.698, 9.568, 25.618], [8.945, 0.217, 25.206], [0.308, 9.196, 20.172], [5.44, 4.0, 23.822], [0.194, 4.332, 25.626], [7.195, 8.138, 24.084], [1.987, 6.494, 21.533], [0.191, 6.772, 25.552], [5.438, 6.727, 23.606], [3.643, 2.613, 21.945], [8.939, 6.472, 21.506], [5.449, 9.256, 23.803], [1.944, 6.732, 23.602], [1.959, 10.327, 19.94], [0.416, 0.399, 14.791], [7.189, 1.514, 25.589], [0.196, 9.569, 25.618], [0.194, 1.513, 25.579], [8.905, 1.195, 21.494], [3.696, 8.139, 24.081], [7.189, 6.772, 25.56], [3.677, 3.889, 20.265], [3.649, 7.842, 21.968], [8.618, 7.59, 19.724], [7.317, 5.267, 21.399], [8.936, 6.728, 23.602], [7.199, 9.569, 25.623], [5.424, 0.97, 17.08], [7.616, 4.773, 18.399], [0.117, 7.847, 21.806], [1.944, 5.48, 25.19], [1.493, 1.326, 17.374], [7.189, 2.886, 24.115], [8.992, 10.214, 20.0], [7.208, 9.097, 20.229], [8.942, 5.48, 25.193], [0.795, 7.585, 15.106], [7.303, 7.821, 21.94], [5.447, 0.218, 25.207], [1.948, 1.475, 23.626], [8.716, 6.283, 18.123], [8.944, 9.257, 23.8], [1.948, 0.218, 25.204], [0.28, 2.654, 21.998], [1.974, 1.181, 21.512], [3.652, 9.052, 20.247], [5.27, 2.548, 19.982], [5.91, 8.905, 15.391], [2.219, 9.363, 16.237], [6.978, 2.212, 16.676], [1.644, 3.195, 17.574], [0.242, 3.926, 20.517], [5.449, 7.88, 20.148], [9.096, 2.922, 20.28], [5.328, 5.022, 19.917], [1.142, 7.545, 16.958], [2.0, 7.816, 20.035], [1.826, 5.008, 20.108], [5.465, 10.43, 19.805], [6.702, 1.372, 14.913], [5.449, 10.06, 18.024], [1.781, 0.458, 15.76], [8.897, 3.764, 14.553], [4.912, 3.071, 13.953], [10.118, 3.692, 13.259], [0.346, 8.708, 18.104], [3.74, 0.056, 21.684], [3.084, 1.456, 14.925], [8.884, 5.233, 15.131], [6.907, 9.22, 18.129], [7.443, 3.522, 13.568], [1.744, 2.59, 20.041], [0.19, 3.742, 18.436], [7.532, 8.393, 15.267], [8.522, 9.726, 15.593], [7.399, 2.084, 18.405], [1.443, 3.759, 16.0], [6.098, 3.616, 16.513]]}, "structure_after_r2SCAN": {"cell_angstrom": [10.5, 10.5, 31.0], "elements": "Si O Si Si Si O O Si O O Si O O O O O Si O Si O O O O Si O Si Si O O O O Si O O O Si Si Si O O O Si Si Si Si O Si O O O O O O Si O O Si O O O O O O O O O Si O O Si O O Hf Hf O O O O Hf O Hf O O O O O O O Hf O O O O Hf Hf O O O Hf Hf O O Hf Hf O O O Hf O O O O O O O Hf Hf O Hf O O O O O O O O Hf O Hf O Hf Hf O O Hf O Hf O Hf O Hf Hf O O O Mo Mo Mo O O O Mo O O O O V Mo V O O O O O O O O O O Mo O O O O", "tags": "0001010000011000011101010110001101000011101101101010110000110100111010112122212111221112112122221221222122112211222122111122111212112112212211111111111111111111111111111111111", "positions_angstrom": [[4.517, 4.554, 6.357], [3.075, 4.313, 7.05], [4.161, 9.939, 6.374], [7.827, 6.929, 12.164], [8.043, 7.101, 6.44], [4.553, 0.747, 10.279], [4.951, 3.144, 5.701], [3.866, 0.668, 8.855], [1.1, 3.578, 8.717], [8.564, 9.489, 8.806], [5.426, 1.963, 6.718], [9.94, 9.862, 11.218], [4.211, 9.359, 18.425], [9.339, 2.092, 8.445], [1.422, 2.11, 6.61], [8.844, 5.83, 5.843], [1.598, 0.598, 7.191], [8.274, 7.437, 16.771], [4.802, 0.76, 11.849], [7.96, 7.999, 10.928], [9.036, 8.365, 6.502], [3.907, 5.01, 11.733], [6.899, 2.22, 7.283], [1.672, 7.57, 13.839], [2.257, 0.732, 8.669], [4.99, 6.156, 11.265], [9.135, 8.83, 10.178], [7.51, 6.721, 7.937], [4.508, 1.939, 8.072], [8.569, 0.456, 6.549], [2.24, 9.294, 11.202], [0.696, 8.783, 11.299], [5.689, 4.797, 7.464], [4.062, 7.47, 11.381], [2.621, 10.382, 6.155], [6.006, 6.187, 8.236], [9.541, 4.578, 6.559], [8.461, 1.982, 7.064], [6.336, 6.259, 12.166], [5.568, 5.984, 9.768], [0.037, 7.925, 10.036], [9.264, 9.726, 7.338], [3.438, 2.48, 13.717], [3.513, 8.775, 12.124], [1.624, 3.633, 7.164], [4.796, 9.722, 12.298], [10.106, 4.635, 11.855], [5.227, 0.574, 5.903], [8.994, 5.81, 11.954], [0.638, 4.596, 6.3], [2.367, 3.591, 13.36], [5.017, 7.252, 7.515], [1.148, 5.106, 11.591], [6.298, 2.384, 13.752], [9.304, 4.631, 8.192], [4.519, 5.859, 5.366], [5.155, 7.275, 5.889], [0.322, 10.137, 7.383], [0.598, 7.909, 12.673], [6.138, 1.486, 12.393], [6.736, 7.377, 5.505], [2.805, 7.076, 17.543], [4.384, 8.617, 5.468], [4.37, 9.854, 8.014], [2.909, 8.602, 13.625], [9.72, 3.63, 10.642], [2.471, 4.973, 12.531], [8.979, 3.137, 6.042], [7.976, 7.712, 13.573], [10.008, 3.449, 9.077], [3.489, 1.453, 12.485], [2.338, 6.12, 13.654], [3.885, 3.007, 24.39], [5.687, 6.559, 21.728], [9.129, 1.596, 23.904], [3.888, 1.635, 25.864], [2.138, 4.125, 24.087], [3.443, 3.874, 18.466], [0.387, 3.01, 24.385], [7.343, 2.726, 22.143], [5.644, 1.427, 21.78], [8.723, 2.916, 15.968], [5.634, 1.596, 23.904], [3.883, 6.894, 25.835], [3.89, 5.499, 22.027], [0.242, 6.253, 17.453], [7.348, 0.22, 21.981], [2.14, 9.382, 24.076], [7.186, 3.931, 20.129], [0.382, 5.293, 22.256], [7.386, 4.455, 25.908], [0.387, 0.264, 22.013], [3.882, 4.452, 25.91], [0.389, 8.265, 24.356], [5.634, 5.603, 25.473], [9.134, 4.122, 24.093], [9.908, 5.584, 20.137], [3.892, 9.691, 25.894], [9.139, 0.34, 25.481], [0.459, 9.329, 20.436], [5.634, 4.123, 24.098], [0.388, 4.455, 25.902], [7.389, 8.261, 24.36], [2.175, 6.641, 21.806], [0.385, 6.895, 25.828], [5.631, 6.85, 23.882], [3.838, 2.751, 22.215], [9.144, 6.616, 21.778], [5.643, 9.379, 24.078], [2.138, 6.854, 23.877], [2.118, 10.47, 20.208], [0.428, 0.568, 15.162], [7.383, 1.637, 25.865], [0.39, 9.692, 25.894], [0.388, 1.636, 25.855], [9.098, 1.375, 21.761], [3.89, 8.262, 24.357], [7.383, 6.895, 25.836], [3.877, 4.052, 20.558], [3.842, 7.988, 22.236], [8.902, 7.834, 20.04], [7.516, 5.436, 21.639], [9.13, 6.851, 23.878], [7.392, 9.692, 25.899], [5.642, 1.088, 17.334], [7.752, 5.132, 18.656], [0.321, 7.987, 22.092], [2.137, 5.603, 25.466], [1.681, 1.515, 17.628], [7.383, 3.009, 24.391], [9.172, 10.436, 20.256], [7.411, 9.273, 20.523], [9.136, 5.603, 25.468], [0.946, 7.695, 15.27], [7.499, 7.974, 22.214], [5.641, 0.341, 25.482], [2.142, 1.598, 23.902], [8.973, 6.55, 18.397], [9.138, 9.38, 24.076], [2.141, 0.341, 25.48], [0.43, 2.775, 22.269], [2.148, 1.307, 21.783], [3.823, 9.205, 20.507], [5.485, 2.729, 20.25], [6.066, 8.784, 15.579], [2.322, 9.51, 16.424], [7.046, 2.447, 16.789], [1.86, 3.385, 17.838], [0.432, 4.069, 20.79], [5.645, 8.068, 20.442], [9.283, 3.097, 20.516], [5.506, 5.206, 20.187], [1.299, 7.671, 17.129], [2.188, 7.966, 20.311], [2.024, 5.162, 20.398], [5.711, 10.622, 20.053], [6.648, 1.544, 15.076], [5.665, 10.196, 18.301], [1.867, 0.622, 16.011], [8.837, 3.927, 14.506], [4.875, 3.142, 13.97], [10.101, 3.812, 13.272], [0.508, 8.79, 18.34], [3.942, 0.211, 21.923], [3.1, 1.565, 15.037], [8.728, 5.428, 14.977], [7.101, 9.312, 18.406], [7.414, 3.541, 13.544], [1.905, 2.754, 20.344], [0.412, 3.92, 18.704], [7.706, 8.414, 15.316], [8.529, 9.883, 15.425], [7.548, 2.428, 18.509], [1.726, 3.964, 16.262], [6.14, 3.833, 16.63]]}, "run_times": ["melt and quench of 2 cells with the learned potential PET-MAD, 64 runs (175 atoms): 3,344 to 6,126 s each on 4 vCPUs (AMD EPYC, Intel Xeon).", "r²SCAN relaxation, 128 runs (175 atoms): 108 to 1,922 s each on 16 vCPUs (AMD EPYC, Intel Xeon).", "HSE06 single point, 3 runs (175 atoms): 608 to 1,364 s each on 16 vCPUs (AMD EPYC, Intel Xeon)."]}